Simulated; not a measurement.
{"material": "amorphous Zn₀.₆Al₀.₄O₁.₂ on Si₃Ge", "family": "amorphous insulators on silicon, germanium and other cubic channels", "design": {"channel": "Si3Ge", "host": "Zn", "guest": "Al", "share": 0.4, "nitrogen": 0}, "what": "one periodic stack of amorphous Zn₀.₆Al₀.₄O₁.₂ and Si₃Ge(001), with two interfaces", "formula": "Al28Zn42Ge24O100Si64", "method": "A stack is periodic, with two abrupt interfaces on Si₃Ge(001), and has no native oxide, interlayer, hydrogen or fixed charge. The insulator has just enough extra anions to take the electrons of the faces' cut bonds. The channel is an unstrained, ordered cell of eight atoms, and not a random alloy. The insulator was melted and quenched between the faces by the learned potential PET-MAD, with every mass set to 25 u, under restraints that keep the channel whole, its back bonds free of anions, the anions apart and the film unpolarised. Then r²SCAN relaxed it for up to about eight steps at one k-point, with the channel's inner planes held, and lined up the two sides by the potentials at their atoms. The insulator's edges are medians over 6 cells of the glass alone, which PET-MAD quenched and r²SCAN relaxed. They are from PBE0 with 1/ε∞ of exact exchange, in one snapshot of PET-MAD's zero-point and 300 K vibrations. The channel's edges are HSE06's at r²SCAN's lattice, with the valence edge raised as spin–orbit coupling raises r²SCAN's. The code is our DFT code, but for the channel's lattice and spin–orbit shift and the glass's ε∞, which are VASP's.", "check_against_measurements": {"summary": "This method failed its check, against internal photoemission from one group on 12 channels and photoemission from seven groups on silicon. Between channels, a change in the insulator's conduction edge over the channel's valence edge was 0.68 eV off (root mean square), where 0.5 was allowed and predicting no change gives 0.70. A change of insulator was 0.69 eV off for electrons, against 0.64, and 0.87 for holes, against 0.92. Without silica, both were about twice as far off as predicting no change. Against internal photoemission, the conduction edges of insulators other than silica lay 0.5 eV too low on silicon, on average, and 0.5 eV too high on germanium. Barriers for holes were 0.7 eV too high on average, and Al₂O₃'s and HfO₂'s on silicon 0.9 to 2.3 eV too high. Nine of the alloy channels weren't compared, SiGe among them. The channel's gap, which the barrier for electrons subtracts, is unchecked, as are the density, the permittivity and the bonds.", "properties": {}}, "caveats": ["The potential feels no long-range field, and it sets where the ions near the interface end up, and so the interface's dipole. Melting eight pairs again in r²SCAN moved their mean barriers by up to 0.7 eV, and the standard errors leave that out.", "A stack has a gap if r²SCAN gives it over 0.3 eV at its one k-point. The others are averaged in, and the mean is unsound if they are the majority.", "By our own rule, a cell is partly crystallised if its cations' strongest Bragg peak is over half a perfect crystal's. Glassy ones have 0.15 to 0.4 of it, and some lie between.", "The hybrid's gaps of these glasses can miss those of real films by about 2 eV either way. Silica's is 9.9 eV against a measured 8.9 (Afanas'ev and Stesmans, 2000)."], "this_stack": {"electron_barrier_ev": 0.21, "hole_barrier_ev": 3.611, "r2scan_gap_at_one_k_point_ev": 0.456}, "mean_of_all_stacks": {"electron_barrier_ev": -0.019, "hole_barrier_ev": 3.842, "percent_with_a_gap": 50.0}, "partly_crystallised": false, "strongest_bragg_peak_of_the_cations": 0.208, "mean_atom_of_the_channel_faces": {"bonds_to_insulator_anions": 2.062, "bonds_to_insulator_cations": 0.0, "bonds_along_the_face": 0.0, "share_with_under_four_bonds": 0.0}, "largest_force_left_ev_angstrom": 0.08, "quench_ps": 15.0, "structure_from_learned_potential": {"lattice_angstrom": [[10.99, 0.0, 0.0], [0.0, 10.99, 0.0], [0.0, 0.0, 33.766]], "sites_fractional": [["Si", 0.0296, 0.0339, 0.4052], ["Si", 0.2309, 0.2457, 0.4038], ["Si", 0.018, 0.5208, 0.4028], ["Si", 0.2337, 0.7147, 0.4063], ["Si", 0.5123, 0.0144, 0.4059], ["Si", 0.7236, 0.2156, 0.4088], ["Si", 0.5401, 0.5209, 0.4108], ["Si", 0.7327, 0.7369, 0.4283], ["Ge", 0.1224, 0.3788, 0.3624], ["Si", 0.3783, 0.1327, 0.3669], ["Ge", 0.1284, 0.8723, 0.369], ["Si", 0.3904, 0.6232, 0.3685], ["Ge", 0.629, 0.3706, 0.3689], ["Si", 0.875, 0.1256, 0.3673], ["Ge", 0.6336, 0.8652, 0.3712], ["Si", 0.869, 0.6392, 0.3703], ["Si", 0.9954, 0.2495, 0.3248], ["Ge", 0.2541, 0.0016, 0.3263], ["Si", 0.9971, 0.7504, 0.327], ["Ge", 0.2588, 0.5042, 0.325], ["Si", 0.5005, 0.2534, 0.3257], ["Ge", 0.7501, 0.9962, 0.3267], ["Si", 0.5034, 0.7532, 0.3266], ["Ge", 0.7565, 0.5034, 0.3274], ["Si", 0.1236, 0.1264, 0.2848], ["Si", 0.3764, 0.3736, 0.2848], ["Si", 0.1236, 0.6264, 0.2848], ["Si", 0.3764, 0.8736, 0.2848], ["Si", 0.6236, 0.1264, 0.2848], ["Si", 0.8764, 0.3736, 0.2848], ["Si", 0.6236, 0.6264, 0.2848], ["Si", 0.8764, 0.8736, 0.2848], ["Si", 0.9986, 0.0014, 0.245], ["Si", 0.2514, 0.2486, 0.245], ["Si", 0.9986, 0.5014, 0.245], ["Si", 0.2514, 0.7486, 0.245], ["Si", 0.4986, 0.0014, 0.245], ["Si", 0.7514, 0.2486, 0.245], ["Si", 0.4986, 0.5014, 0.245], ["Si", 0.7514, 0.7486, 0.245], ["Ge", 0.1236, 0.3736, 0.2043], ["Si", 0.3764, 0.1264, 0.2043], ["Ge", 0.1236, 0.8736, 0.2043], ["Si", 0.3764, 0.6264, 0.2043], ["Ge", 0.6236, 0.3736, 0.2043], ["Si", 0.8764, 0.1264, 0.2043], ["Ge", 0.6236, 0.8736, 0.2043], ["Si", 0.8764, 0.6264, 0.2043], ["Si", 0.9986, 0.2486, 0.1627], ["Ge", 0.2514, 0.0014, 0.1627], ["Si", 0.9986, 0.7486, 0.1627], ["Ge", 0.2514, 0.5014, 0.1627], ["Si", 0.4986, 0.2486, 0.1627], ["Ge", 0.7514, 0.0014, 0.1627], ["Si", 0.4986, 0.7486, 0.1627], ["Ge", 0.7514, 0.5014, 0.1627], ["Si", 0.1236, 0.1264, 0.1221], ["Si", 0.3764, 0.3736, 0.1221], ["Si", 0.1236, 0.6264, 0.1221], ["Si", 0.3764, 0.8736, 0.1221], ["Si", 0.6236, 0.1264, 0.1221], ["Si", 0.8764, 0.3736, 0.1221], ["Si", 0.6236, 0.6264, 0.1221], ["Si", 0.8764, 0.8736, 0.1221], ["Si", 0.0015, 0.9982, 0.0815], ["Si", 0.2499, 0.2485, 0.0841], ["Si", 0.9967, 0.501, 0.0813], ["Si", 0.2517, 0.7488, 0.08], ["Si", 0.4989, 0.9994, 0.0814], ["Si", 0.7512, 0.2484, 0.0801], ["Si", 0.499, 0.4997, 0.0813], ["Si", 0.7498, 0.7474, 0.0831], ["Ge", 0.1144, 0.3603, 0.0439], ["Si", 0.3762, 0.1324, 0.0431], ["Ge", 0.1226, 0.8712, 0.038], ["Si", 0.3718, 0.6177, 0.0397], ["Ge", 0.6182, 0.3696, 0.0385], ["Si", 0.8774, 0.1201, 0.0407], ["Ge", 0.6157, 0.8599, 0.0419], ["Si", 0.8755, 0.6314, 0.0409], ["Si", 0.0091, 0.2292, 0.9988], ["Ge", 0.2338, 0.031, 0.9995], ["Si", 0.9814, 0.762, 0.9971], ["Ge", 0.2535, 0.4672, 0.0014], ["Si", 0.4727, 0.2652, 0.998], ["Ge", 0.7665, 0.9668, 0.003], ["Si", 0.503, 0.727, 0.9979], ["Ge", 0.7274, 0.5259, 0.999], ["O", 0.715, 0.4432, 0.7131], ["O", 0.3095, 0.8284, 0.8788], ["O", 0.5109, 0.6583, 0.9001], ["Zn", 0.2671, 0.4876, 0.6371], ["Zn", 0.4481, 0.6174, 0.7286], ["O", 0.4756, 0.4705, 0.4499], ["O", 0.8593, 0.8069, 0.8188], ["Zn", 0.3521, 0.849, 0.7472], ["O", 0.6096, 0.7, 0.678], ["O", 0.8384, 0.6522, 0.7507], ["Al", 0.3024, 0.0761, 0.5845], ["Al", 0.6936, 0.916, 0.9141], ["Al", 0.0601, 0.0121, 0.8033], ["O", 0.143, 0.0412, 0.6915], ["Al", 0.1746, 0.7197, 0.6852], ["Al", 0.4793, 0.3824, 0.7943], ["O", 0.2961, 0.0877, 0.8608], ["O", 0.5342, 0.4369, 0.5419], ["Al", 0.9008, 0.1256, 0.8745], ["O", 0.483, 0.7024, 0.6052], ["O", 0.7707, 0.8539, 0.5303], ["Al", 0.8486, 0.8002, 0.5721], ["O", 0.302, 0.0202, 0.9504], ["O", 0.8855, 0.9817, 0.6768], ["Al", 0.5325, 0.6051, 0.6434], ["O", 0.3751, 0.3684, 0.9857], ["O", 0.7639, 0.5091, 0.9472], ["O", 0.4587, 0.2354, 0.4933], ["O", 0.6363, 0.502, 0.6242], ["O", 0.5246, 0.1955, 0.9606], ["O", 0.7633, 0.2528, 0.454], ["O", 0.3909, 0.8973, 0.8028], ["O", 0.95, 0.0536, 0.5226], ["O", 0.2649, 0.8218, 0.6563], ["Zn", 0.0984, 0.4289, 0.6939], ["Al", 0.5398, 0.8333, 0.7972], ["Zn", 0.7155, 0.6149, 0.7122], ["Zn", 0.4548, 0.7873, 0.4643], ["Zn", 0.1777, 0.5887, 0.7671], ["O", 0.8858, 0.3073, 0.7632], ["O", 0.0288, 0.7179, 0.8827], ["Zn", 0.9978, 0.5673, 0.8487], ["Zn", 0.7532, 0.3852, 0.841], ["O", 0.5109, 0.7604, 0.7516], ["Al", 0.8553, 0.1221, 0.5581], ["O", 0.6275, 0.1499, 0.7434], ["O", 0.6209, 0.9699, 0.8059], ["O", 0.2552, 0.7032, 0.7319], ["Zn", 0.4011, 0.3281, 0.5612], ["Zn", 0.0861, 0.3214, 0.8913], ["O", 0.7799, 0.7725, 0.6199], ["O", 0.4339, 0.9635, 0.4437], ["O", 0.514, 0.282, 0.6738], ["O", 0.2872, 0.7591, 0.4498], ["Al", 0.0914, 0.2713, 0.556], ["Al", 0.015, 0.9597, 0.7057], ["Zn", 0.1735, 0.2003, 0.6649], ["O", 0.8329, 0.271, 0.8775], ["O", 0.6408, 0.8179, 0.458], ["O", 0.7716, 0.024, 0.5898], ["O", 0.2675, 0.3198, 0.444], ["O", 0.5646, 0.005, 0.5137], ["Al", 0.5451, 0.5903, 0.8537], ["Al", 0.0668, 0.1017, 0.489], ["Zn", 0.6151, 0.0737, 0.5658], ["O", 0.6849, 0.9939, 0.959], ["O", 0.2301, 0.6171, 0.8941], ["O", 0.6322, 0.3392, 0.8012], ["O", 0.741, 0.7615, 0.9104], ["O", 0.3864, 0.9799, 0.7117], ["O", 0.1472, 0.5769, 0.6657], ["O", 0.0651, 0.8185, 0.5101], ["O", 0.8096, 0.9886, 0.8853], ["Zn", 0.5526, 0.132, 0.7939], ["Zn", 0.9006, 0.4809, 0.76], ["O", 0.4241, 0.5343, 0.6747], ["O", 0.4361, 0.4387, 0.7465], ["Al", 0.1241, 0.8247, 0.56], ["O", 0.9938, 0.8538, 0.589], ["O", 0.0675, 0.5513, 0.5158], ["O", 0.878, 0.6476, 0.5602], ["O", 0.1274, 0.1437, 0.418], ["Zn", 0.6386, 0.8444, 0.6471], ["Zn", 0.7801, 0.5886, 0.6104], ["O", 0.2502, 0.927, 0.5731], ["Zn", 0.7641, 0.657, 0.8098], ["O", 0.1164, 0.1369, 0.9822], ["O", 0.8946, 0.4589, 0.6067], ["Zn", 0.8612, 0.3811, 0.9228], ["Al", 0.1049, 0.5866, 0.9267], ["O", 0.1251, 0.6179, 0.4192], ["Al", 0.6254, 0.8549, 0.5097], ["O", 0.286, 0.4442, 0.5103], ["Zn", 0.7726, 0.0779, 0.6466], ["O", 0.6112, 0.6393, 0.9769], ["Zn", 0.8835, 0.804, 0.8778], ["O", 0.1786, 0.4793, 0.9568], ["O", 0.6532, 0.6085, 0.4257], ["Al", 0.1753, 0.7394, 0.8613], ["Zn", 0.9795, 0.6628, 0.4866], ["O", 0.4277, 0.7944, 0.9634], ["O", 0.5086, 0.7468, 0.5189], ["O", 0.0976, 0.4232, 0.571], ["O", 0.0481, 0.1508, 0.895], ["Zn", 0.4858, 0.1526, 0.6383], ["O", 0.8821, 0.8642, 0.9831], ["O", 0.2112, 0.3374, 0.8512], ["Zn", 0.3924, 0.073, 0.4889], ["Al", 0.4338, 0.7947, 0.9112], ["Zn", 0.6712, 0.3687, 0.6624], ["O", 0.3314, 0.4803, 0.5859], ["O", 0.1611, 0.6252, 0.8214], ["O", 0.307, 0.0856, 0.6378], ["Zn", 0.2749, 0.5, 0.8547], ["Zn", 0.886, 0.3475, 0.4784], ["O", 0.8642, 0.5145, 0.8182], ["O", 0.0071, 0.9458, 0.7579], ["O", 0.9347, 0.2986, 0.966], ["Zn", 0.9023, 0.9, 0.4927], ["Al", 0.6686, 0.6173, 0.9194], ["Zn", 0.1953, 0.8779, 0.4773], ["Al", 0.2791, 0.973, 0.674], ["O", 0.4381, 0.4967, 0.8299], ["Zn", 0.544, 0.0527, 0.7092], ["O", 0.1495, 0.149, 0.7948], ["Al", 0.388, 0.3708, 0.4769], ["O", 0.6165, 0.1145, 0.4234], ["O", 0.2303, 0.2043, 0.5662], ["O", 0.7804, 0.25, 0.6414], ["O", 0.5345, 0.9219, 0.9027], ["O", 0.0098, 0.4755, 0.8994], ["O", 0.675, 0.522, 0.8744], ["O", 0.0442, 0.6885, 0.9622], ["O", 0.2168, 0.0416, 0.492], ["Zn", 0.7845, 0.9698, 0.8202], ["Zn", 0.629, 0.1713, 0.4884], ["Zn", 0.7173, 0.2985, 0.7477], ["O", 0.9621, 0.2182, 0.5832], ["Zn", 0.0459, 0.2732, 0.7728], ["O", 0.1461, 0.8991, 0.8299], ["Zn", 0.4964, 0.6033, 0.5544], ["O", 0.8505, 0.423, 0.5265], ["Zn", 0.1973, 0.085, 0.9116], ["Al", 0.4142, 0.3832, 0.6969], ["O", 0.2065, 0.6867, 0.568], ["Zn", 0.3257, 0.7756, 0.6021], ["Al", 0.2683, 0.2081, 0.827], ["O", 0.0332, 0.3015, 0.661], ["Zn", 0.4855, 0.0421, 0.9424], ["O", 0.9865, 0.4481, 0.4441], ["Zn", 0.9273, 0.7929, 0.7644], ["Zn", 0.1335, 0.416, 0.4786], ["O", 0.5983, 0.0121, 0.6552], ["O", 0.6, 0.7088, 0.8236], ["O", 0.0374, 0.8021, 0.6919], ["O", 0.9932, 0.0022, 0.4515], ["Zn", 0.9346, 0.842, 0.644], ["O", 0.8592, 0.7463, 0.4558], ["O", 0.4572, 0.1428, 0.5807], ["O", 0.2668, 0.3457, 0.6811], ["O", 0.0604, 0.2595, 0.5026], ["Al", 0.2106, 0.5285, 0.5508], ["Al", 0.9536, 0.504, 0.5575], ["O", 0.0872, 0.4499, 0.751], ["Al", 0.2991, 0.9405, 0.8417], ["O", 0.9278, 0.0718, 0.8253], ["Zn", 0.6924, 0.3811, 0.5425], ["Al", 0.9184, 0.3126, 0.6255], ["O", 0.4068, 0.2389, 0.8028], ["O", 0.7239, 0.2019, 0.5381]]}, "structure_after_r2scan": {"lattice_angstrom": [[10.99, 0.0, 0.0], [0.0, 10.99, 0.0], [0.0, 0.0, 33.766]], "sites_fractional": [["Si", 0.0301, 0.0346, 0.4053], ["Si", 0.2324, 0.2457, 0.4027], ["Si", 0.0223, 0.5203, 0.4021], ["Si", 0.2373, 0.7154, 0.4058], ["Si", 0.5116, 0.0181, 0.4052], ["Si", 0.7251, 0.2173, 0.408], ["Si", 0.5382, 0.5234, 0.4101], ["Si", 0.7363, 0.7395, 0.425], ["Ge", 0.1239, 0.3784, 0.3619], ["Si", 0.3793, 0.1346, 0.3663], ["Ge", 0.1282, 0.8719, 0.3696], ["Si", 0.3908, 0.6244, 0.3677], ["Ge", 0.6293, 0.3728, 0.3688], ["Si", 0.8759, 0.1253, 0.3672], ["Ge", 0.632, 0.8679, 0.3716], ["Si", 0.8706, 0.6385, 0.3717], ["Si", 0.9958, 0.2495, 0.3244], ["Ge", 0.2539, 0.0021, 0.3263], ["Si", 0.9967, 0.7495, 0.3271], ["Ge", 0.2594, 0.5051, 0.3245], ["Si", 0.5019, 0.2546, 0.3252], ["Ge", 0.7499, 0.9971, 0.3262], ["Si", 0.5042, 0.7544, 0.3261], ["Ge", 0.7578, 0.5048, 0.3272], ["Si", 0.1236, 0.1264, 0.2848], ["Si", 0.3764, 0.3736, 0.2848], ["Si", 0.1236, 0.6264, 0.2848], ["Si", 0.3764, 0.8736, 0.2848], ["Si", 0.6236, 0.1264, 0.2848], ["Si", 0.8764, 0.3736, 0.2848], ["Si", 0.6236, 0.6264, 0.2848], ["Si", 0.8764, 0.8736, 0.2848], ["Si", 0.9986, 0.0014, 0.245], ["Si", 0.2514, 0.2486, 0.245], ["Si", 0.9986, 0.5014, 0.245], ["Si", 0.2514, 0.7486, 0.245], ["Si", 0.4986, 0.0014, 0.245], ["Si", 0.7514, 0.2486, 0.245], ["Si", 0.4986, 0.5014, 0.245], ["Si", 0.7514, 0.7486, 0.245], ["Ge", 0.1236, 0.3736, 0.2043], ["Si", 0.3764, 0.1264, 0.2043], ["Ge", 0.1236, 0.8736, 0.2043], ["Si", 0.3764, 0.6264, 0.2043], ["Ge", 0.6236, 0.3736, 0.2043], ["Si", 0.8764, 0.1264, 0.2043], ["Ge", 0.6236, 0.8736, 0.2043], ["Si", 0.8764, 0.6264, 0.2043], ["Si", 0.9986, 0.2486, 0.1627], ["Ge", 0.2514, 0.0014, 0.1627], ["Si", 0.9986, 0.7486, 0.1627], ["Ge", 0.2514, 0.5014, 0.1627], ["Si", 0.4986, 0.2486, 0.1627], ["Ge", 0.7514, 0.0014, 0.1627], ["Si", 0.4986, 0.7486, 0.1627], ["Ge", 0.7514, 0.5014, 0.1627], ["Si", 0.1236, 0.1264, 0.1221], ["Si", 0.3764, 0.3736, 0.1221], ["Si", 0.1236, 0.6264, 0.1221], ["Si", 0.3764, 0.8736, 0.1221], ["Si", 0.6236, 0.1264, 0.1221], ["Si", 0.8764, 0.3736, 0.1221], ["Si", 0.6236, 0.6264, 0.1221], ["Si", 0.8764, 0.8736, 0.1221], ["Si", 0.0004, 0.0006, 0.0812], ["Si", 0.2487, 0.2499, 0.0838], ["Si", 0.9964, 0.5012, 0.0816], ["Si", 0.2509, 0.749, 0.0803], ["Si", 0.4987, 0.0007, 0.0819], ["Si", 0.7506, 0.2497, 0.0801], ["Si", 0.4973, 0.5, 0.081], ["Si", 0.7484, 0.7483, 0.0836], ["Ge", 0.1141, 0.3637, 0.0431], ["Si", 0.3779, 0.1337, 0.0433], ["Ge", 0.1231, 0.8725, 0.0383], ["Si", 0.368, 0.6181, 0.0389], ["Ge", 0.6177, 0.3707, 0.038], ["Si", 0.8758, 0.1233, 0.0395], ["Ge", 0.6151, 0.8622, 0.0425], ["Si", 0.8746, 0.6327, 0.0418], ["Si", 0.0132, 0.2297, 0.9983], ["Ge", 0.2368, 0.03, 0.001], ["Si", 0.9796, 0.764, 0.999], ["Ge", 0.2517, 0.4667, 0.9992], ["Si", 0.4716, 0.2665, 0.9979], ["Ge", 0.7662, 0.9673, 0.0037], ["Si", 0.5014, 0.7299, 0.9993], ["Ge", 0.7249, 0.5305, 0.0009], ["O", 0.7214, 0.4584, 0.7191], ["O", 0.308, 0.828, 0.8787], ["O", 0.5079, 0.6608, 0.9021], ["Zn", 0.2704, 0.4868, 0.6377], ["Zn", 0.4315, 0.6162, 0.7328], ["O", 0.4763, 0.4699, 0.4493], ["O", 0.8529, 0.8123, 0.8222], ["Zn", 0.3511, 0.8531, 0.7477], ["O", 0.6094, 0.7184, 0.6788], ["O", 0.832, 0.667, 0.7526], ["Al", 0.304, 0.0788, 0.5855], ["Al", 0.6895, 0.9186, 0.9155], ["Al", 0.056, 0.0202, 0.8054], ["O", 0.1438, 0.0438, 0.6918], ["Al", 0.1769, 0.7222, 0.6858], ["Al", 0.4724, 0.3867, 0.7977], ["O", 0.2925, 0.0873, 0.8636], ["O", 0.5436, 0.4454, 0.5452], ["Al", 0.8994, 0.1313, 0.8767], ["O", 0.4829, 0.7001, 0.6053], ["O", 0.7742, 0.8606, 0.5307], ["Al", 0.8523, 0.802, 0.5717], ["O", 0.3001, 0.0159, 0.9512], ["O", 0.8863, 0.984, 0.6773], ["Al", 0.5351, 0.616, 0.6462], ["O", 0.3733, 0.368, 0.9844], ["O", 0.7599, 0.5097, 0.9491], ["O", 0.4595, 0.2408, 0.4949], ["O", 0.6445, 0.5125, 0.631], ["O", 0.5233, 0.1983, 0.9599], ["O", 0.7641, 0.2549, 0.4534], ["O", 0.3883, 0.9048, 0.8033], ["O", 0.9523, 0.0545, 0.5241], ["O", 0.2696, 0.8238, 0.6577], ["Zn", 0.1006, 0.4327, 0.6951], ["Al", 0.5351, 0.8328, 0.7989], ["Zn", 0.7047, 0.6324, 0.7155], ["Zn", 0.4646, 0.7874, 0.4618], ["Zn", 0.1657, 0.5939, 0.7693], ["O", 0.8799, 0.307, 0.7634], ["O", 0.0265, 0.7221, 0.8851], ["Zn", 0.9952, 0.5651, 0.8498], ["Zn", 0.751, 0.3917, 0.8439], ["O", 0.5046, 0.7574, 0.7537], ["Al", 0.8553, 0.1254, 0.5584], ["O", 0.6053, 0.1645, 0.7488], ["O", 0.6171, 0.9697, 0.8061], ["O", 0.2518, 0.7049, 0.7337], ["Zn", 0.4104, 0.333, 0.5606], ["Zn", 0.0928, 0.3279, 0.9101], ["O", 0.7853, 0.7794, 0.6201], ["O", 0.4357, 0.9679, 0.4438], ["O", 0.5193, 0.2889, 0.6759], ["O", 0.2946, 0.7587, 0.4491], ["Al", 0.09, 0.2726, 0.5561], ["Al", 0.0154, 0.9627, 0.7069], ["Zn", 0.1761, 0.2033, 0.6663], ["O", 0.8231, 0.2724, 0.8795], ["O", 0.6465, 0.8229, 0.4572], ["O", 0.7688, 0.0349, 0.5915], ["O", 0.2678, 0.3181, 0.4436], ["O", 0.5677, 0.0107, 0.5134], ["Al", 0.5413, 0.5915, 0.8561], ["Al", 0.0689, 0.1011, 0.4906], ["Zn", 0.6147, 0.0807, 0.5653], ["O", 0.6811, 0.9953, 0.9602], ["O", 0.2262, 0.622, 0.8968], ["O", 0.628, 0.3636, 0.8036], ["O", 0.7379, 0.7648, 0.912], ["O", 0.3866, 0.9848, 0.713], ["O", 0.1524, 0.5793, 0.6662], ["O", 0.07, 0.8214, 0.5095], ["O", 0.8062, 0.9925, 0.887], ["Zn", 0.5272, 0.1209, 0.797], ["Zn", 0.8835, 0.4843, 0.7585], ["O", 0.4281, 0.54, 0.6775], ["O", 0.4276, 0.4394, 0.7493], ["Al", 0.1293, 0.8263, 0.5593], ["O", 0.9982, 0.8546, 0.5884], ["O", 0.0694, 0.5564, 0.5154], ["O", 0.8762, 0.6495, 0.5599], ["O", 0.1301, 0.1428, 0.4161], ["Zn", 0.6538, 0.8597, 0.6493], ["Zn", 0.7839, 0.5937, 0.6114], ["O", 0.2554, 0.9276, 0.5741], ["Zn", 0.7612, 0.6605, 0.8123], ["O", 0.121, 0.136, 0.9828], ["O", 0.897, 0.4636, 0.6063], ["Zn", 0.8538, 0.3849, 0.9233], ["Al", 0.0964, 0.5903, 0.9274], ["O", 0.1303, 0.6168, 0.4188], ["Al", 0.6303, 0.8606, 0.5086], ["O", 0.2887, 0.447, 0.51], ["Zn", 0.7777, 0.0888, 0.6481], ["O", 0.6097, 0.6422, 0.9782], ["Zn", 0.8828, 0.8098, 0.8812], ["O", 0.1721, 0.4684, 0.9537], ["O", 0.6468, 0.6151, 0.4254], ["Al", 0.1718, 0.7404, 0.863], ["Zn", 0.9821, 0.6657, 0.4847], ["O", 0.4276, 0.7979, 0.9646], ["O", 0.5135, 0.7528, 0.5183], ["O", 0.097, 0.425, 0.57], ["O", 0.0457, 0.1526, 0.8972], ["Zn", 0.4876, 0.1626, 0.6392], ["O", 0.8823, 0.8659, 0.983], ["O", 0.2086, 0.3368, 0.8624], ["Zn", 0.3932, 0.0778, 0.4882], ["Al", 0.4308, 0.7979, 0.9124], ["Zn", 0.6795, 0.3788, 0.6682], ["O", 0.3285, 0.4738, 0.5864], ["O", 0.1544, 0.6275, 0.8234], ["O", 0.3113, 0.0887, 0.6387], ["Zn", 0.2738, 0.4962, 0.862], ["Zn", 0.8906, 0.3459, 0.4775], ["O", 0.8617, 0.5177, 0.8181], ["O", 0.0061, 0.9528, 0.7593], ["O", 0.9604, 0.2997, 0.9604], ["Zn", 0.9043, 0.9019, 0.4915], ["Al", 0.6657, 0.6209, 0.9217], ["Zn", 0.2017, 0.8778, 0.4761], ["Al", 0.281, 0.9759, 0.6748], ["O", 0.4296, 0.5006, 0.8333], ["Zn", 0.5435, 0.0648, 0.7106], ["O", 0.1431, 0.161, 0.7993], ["Al", 0.3863, 0.3719, 0.4758], ["O", 0.6174, 0.1172, 0.4225], ["O", 0.2248, 0.2001, 0.5665], ["O", 0.7853, 0.2608, 0.645], ["O", 0.531, 0.9246, 0.9033], ["O", 0.0004, 0.4814, 0.9006], ["O", 0.6732, 0.5268, 0.8766], ["O", 0.0448, 0.6872, 0.965], ["O", 0.2191, 0.0414, 0.4917], ["Zn", 0.7776, 0.9752, 0.8243], ["Zn", 0.6304, 0.1744, 0.4878], ["Zn", 0.7079, 0.3044, 0.754], ["O", 0.9598, 0.2227, 0.5837], ["Zn", 0.0375, 0.2815, 0.7768], ["O", 0.1419, 0.9045, 0.8307], ["Zn", 0.5057, 0.6128, 0.5536], ["O", 0.8555, 0.4237, 0.5254], ["Zn", 0.1898, 0.082, 0.9143], ["Al", 0.416, 0.3877, 0.6989], ["O", 0.2102, 0.6874, 0.5679], ["Zn", 0.3284, 0.7769, 0.6027], ["Al", 0.2604, 0.2147, 0.8337], ["O", 0.0389, 0.3077, 0.6604], ["Zn", 0.4822, 0.0435, 0.9436], ["O", 0.99, 0.4498, 0.4439], ["Zn", 0.9191, 0.8052, 0.7684], ["Zn", 0.1349, 0.4184, 0.4786], ["O", 0.603, 0.0242, 0.6579], ["O", 0.5951, 0.709, 0.8253], ["O", 0.0411, 0.807, 0.6917], ["O", 0.9929, 0.0091, 0.452], ["Zn", 0.9422, 0.8473, 0.6435], ["O", 0.8628, 0.7512, 0.4549], ["O", 0.4581, 0.1503, 0.5818], ["O", 0.2702, 0.3483, 0.6819], ["O", 0.0612, 0.26, 0.5026], ["Al", 0.2123, 0.5289, 0.5508], ["Al", 0.955, 0.5076, 0.5565], ["O", 0.0762, 0.4563, 0.7514], ["Al", 0.2947, 0.9431, 0.8429], ["O", 0.9224, 0.0771, 0.827], ["Zn", 0.6988, 0.3858, 0.5422], ["Al", 0.9213, 0.319, 0.6259], ["O", 0.4004, 0.2436, 0.8084], ["O", 0.7257, 0.2057, 0.5376]]}, "definitions": "The barrier for holes is the channel's valence edge less the insulator's, and that for electrons is the insulator's conduction edge less the channel's. By our own rule, the glass's valence edge passes over one filled level for every 20 anions, which in oxides usually puts it 0.2 to 0.7 eV under the highest, and with nitrogen can put it further. Its conduction edge passes over up to as many empty levels that are spread over fewer than ten atoms.", "run_times": ["r²SCAN and HSE06 on the channel's crystal in our DFT code (8 atoms): 120 s on 16 vCPUs (Intel Xeon).", "melt, quench and vibrations of the glass with PET-MAD, 6 runs (132 atoms): 1,769 to 4,527 s each on 4 vCPUs (AMD EPYC, Intel Xeon).", "r²SCAN relaxation of the glass in our DFT code, 6 runs (132 atoms): 262 to 813 s each on 16 vCPUs (Intel Xeon).", "levels of the glass in our DFT code, once with HSE06 and twice with dielectric-dependent PBE0, 6 runs (132 atoms): 365 to 1,210 s each on 16 vCPUs (AMD EPYC, Intel Xeon).", "melt and quench of the insulator on the channel with PET-MAD, 10 runs (258 atoms): 641 to 1,588 s each on 16 vCPUs (AMD EPYC, Intel Xeon).", "r²SCAN relaxation of the stack in our DFT code, 10 runs (258 atoms): 166 to 544 s each on 16 vCPUs (AMD EPYC, Intel Xeon)."]}